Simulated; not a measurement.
{"material": "amorphous SiO₂/largely crystalline HfO₂ with an oxide layer of 75% Ta and 25% Be", "family": "dipole layers between amorphous silica and largely crystalline hafnia", "design": {"dopant": "Ta", "codopant": "Be", "share": 25}, "added_cations_1e14_per_cm2": {"Be": 1.81, "Ta": 5.44}, "method": "Learned potentials made this structure. NEP89 quenched the two films, and PET-MAD relaxed them, and then, with every mass set to 25 u, melted the middle of the stack at 5000 K, held it at 3200 K for 4.5 ps, cooled it to 1400 K in 9 ps and then to 100 K, and relaxed it. r²SCAN at 500 eV (PAW, Γ point, dipole correction) then relaxed it for up to 12 steps, towards 0.12 eV/Å. Atoms tagged 0 stayed where the potentials put them, and those tagged 2 moved as one body. The undoped stacks' and crystalline oxides' values were calculated beforehand in the DFT code, with the same PAW files. A threshold shift is the vacuum step of a blank, which is the same stack with a layer of HfO₂, less this stack's.", "check_against_measurements": "This method missed its check: for six elements, differences between mean shifts were 0.32 V off, where 0.25 was allowed and predicting no change gives 0.44. That supports a large change's direction, and not its size. The other quantities are unchecked. No measured shift was compared for Be.", "limits": "There is no silicon channel, gate metal or fixed charge, and the layer was put at the interface by hand. The potentials have no explicit long-range electrostatics. PET-MAD's energies favour large dipoles more than r²SCAN's do, so it probably exaggerates differences between layers. The slab's free faces can set its gap. The melt's height is fixed by an assumed volume for each oxide, which the added thickness mostly repeats.", "note": "This is one small glass. Its step scatters from glass to glass by 0.6 to 1.2 V, depending on the layer, so only the mean of many is a prediction. A state's shares are as the DFT code divides it among the atoms, and another division would give other shares.", "zero_of_the_shifts": "The blank only adds HfO₂ to HfO₂, which should shift nothing, yet its vacuum step lies 0.26 ± 0.05 V from that of the stack with no layer, for an unknown cause. So the zero of these shifts is unsure by about that much, and those from the blank were mostly more negative than the measured ones. This layer's mean shift is negative from the blank and positive from the stack with no layer, so the calculation doesn't show which way it moves a threshold.", "threshold_shift_of_all_cells_V": {"mean": -0.051, "standard_error": 0.069, "cells": 128, "mean_from_the_stack_with_no_layer": 0.214}, "r2SCAN": {"vacuum_step_hafnia_less_silica_eV": -0.004, "slab_gap_eV": 3.735, "highest_filled_state_shares": {"O": 0.95, "Si": 0.0, "Hf": 0.04, "Be": 0.0, "Ta": 0.0}, "lowest_empty_state_shares": {"O": 0.35, "Si": 0.01, "Hf": 0.04, "Be": 0.01, "Ta": 0.61}, "threshold_shift_V": -0.994, "largest_force_left_eV_per_angstrom": 0.455, "dopants": {"Be": {"effective_coordination_number": 2.95, "oxygen_bond_angstrom": 1.541, "share_of_its_oxygens_on_Si": 0.29, "share_of_its_oxygens_on_Hf": 0.29}, "Ta": {"effective_coordination_number": 5.13, "oxygen_bond_angstrom": 1.942, "share_of_its_oxygens_on_Si": 0.19, "share_of_its_oxygens_on_Hf": 0.7}}, "Si_O_Si_bridges": 45, "oxygens_on_one_Si": 6, "O_O_bonds": 0}, "structure_from_the_learned_potentials": {"cell_angstrom": [10.5, 10.5, 29.0], "elements": "O O Si Si Si Si O Si O O O Si O O O O O O O O Si Si Si Si O O O O O O O Si O O O O O O Si O Si O O O Si Si Si Si O O Si Si Si O O O Si O O O O O O Si Si Si O O O O O O Hf O O O Hf O Hf O O Hf Hf O Hf O O O O Hf O Hf Hf O O O O O O O O O O O O O O O O Hf O O Hf Hf O Hf O O O O Hf Hf Hf O Hf Hf Hf Hf O O O O O O Hf O O O O Hf Hf O O Hf O O O O O O Be O Ta O Ta Ta Be O O O O O Ta Ta O O O O Ta", "tags": "0100001111100111010100100100001000100110110110111110111110110001001100001121112222212221222111221122212121111112122221121212122112112221121121211111111111111111111111111", "positions_angstrom": [[1.488, 1.186, 6.851], [3.729, 1.543, 9.772], [5.208, 3.607, 6.195], [2.001, 6.512, 8.416], [0.108, 1.765, 7.545], [2.524, 10.424, 6.625], [0.173, 3.808, 10.988], [8.002, 1.048, 11.713], [6.048, 4.539, 12.841], [3.639, 2.419, 12.49], [7.036, 2.282, 12.05], [10.142, 4.735, 7.845], [2.964, 9.984, 8.144], [9.59, 9.13, 10.528], [4.543, 9.778, 10.43], [1.201, 1.74, 15.233], [0.076, 7.246, 5.052], [4.624, 6.844, 14.198], [6.92, 10.474, 6.064], [6.096, 8.755, 12.348], [5.449, 0.636, 6.398], [6.545, 5.991, 6.337], [3.302, 5.427, 10.631], [3.738, 6.014, 6.06], [5.057, 3.62, 7.811], [6.412, 3.822, 10.057], [7.717, 6.801, 5.581], [5.443, 2.107, 5.718], [2.614, 6.814, 5.227], [1.752, 9.341, 5.693], [2.382, 6.639, 9.98], [5.653, 4.68, 8.875], [9.348, 0.839, 7.036], [1.266, 7.563, 7.42], [7.6, 7.886, 10.284], [9.539, 5.99, 7.025], [3.376, 6.123, 7.645], [3.463, 8.175, 12.195], [9.511, 4.85, 10.64], [9.103, 8.836, 6.166], [4.596, 9.318, 12.024], [0.138, 1.779, 9.147], [10.342, 3.314, 7.065], [9.488, 1.574, 11.498], [6.86, 3.837, 11.623], [9.23, 7.217, 5.981], [3.042, 2.371, 10.99], [7.44, 9.0, 13.208], [2.858, 3.884, 10.411], [9.112, 4.548, 9.097], [0.212, 2.208, 10.703], [4.172, 0.146, 9.023], [3.304, 6.933, 13.207], [8.253, 4.68, 11.634], [9.934, 6.418, 10.829], [2.013, 6.98, 14.176], [9.018, 7.696, 11.089], [7.96, 9.428, 8.261], [1.596, 1.665, 11.273], [7.452, 0.254, 10.401], [6.523, 4.466, 5.769], [3.907, 4.44, 5.632], [3.986, 0.092, 5.878], [8.086, 9.396, 9.816], [1.427, 7.761, 5.803], [8.323, 10.082, 6.834], [4.707, 5.567, 9.86], [3.324, 5.646, 12.231], [5.176, 6.732, 5.87], [1.083, 5.178, 8.456], [6.45, 5.825, 7.987], [5.37, 0.556, 8.017], [7.562, 1.663, 19.814], [4.189, 4.137, 14.865], [7.534, 4.261, 22.126], [0.42, 5.275, 18.675], [5.606, 9.762, 18.623], [9.132, 5.54, 20.312], [7.535, 8.042, 23.505], [0.54, 6.795, 21.924], [4.035, 4.267, 22.136], [5.785, 5.378, 22.41], [4.033, 8.045, 23.511], [2.224, 0.395, 20.278], [5.785, 0.134, 22.418], [0.535, 4.266, 22.136], [9.284, 1.496, 23.898], [5.733, 2.887, 20.028], [2.284, 1.501, 23.905], [4.034, 2.797, 23.529], [5.785, 1.498, 23.896], [2.364, 9.534, 18.528], [7.721, 7.128, 19.874], [9.272, 0.489, 20.294], [2.285, 9.193, 23.942], [2.285, 3.946, 23.949], [9.346, 2.972, 20.105], [2.3, 8.194, 20.095], [9.281, 3.941, 23.947], [0.538, 9.52, 22.126], [4.027, 1.548, 21.942], [3.985, 0.478, 18.401], [2.283, 6.751, 23.889], [4.072, 3.272, 18.194], [7.533, 1.543, 21.94], [9.149, 4.714, 16.677], [7.49, 6.201, 14.566], [7.397, 8.899, 14.768], [8.707, 1.266, 15.951], [5.77, 4.37, 18.599], [7.404, 0.228, 18.264], [4.023, 6.796, 21.925], [7.92, 9.924, 16.427], [0.537, 8.043, 23.51], [5.787, 9.189, 23.937], [2.285, 0.139, 22.423], [7.535, 9.516, 22.119], [2.411, 5.671, 20.201], [10.341, 2.643, 17.862], [4.033, 9.52, 22.126], [2.815, 2.784, 14.274], [0.534, 2.796, 23.53], [3.911, 1.908, 19.796], [9.286, 6.746, 23.877], [0.457, 1.596, 19.791], [9.285, 5.377, 22.409], [2.284, 5.383, 22.414], [4.098, 7.045, 19.811], [5.789, 0.409, 20.294], [5.788, 3.943, 23.948], [5.705, 9.952, 16.437], [2.076, 2.937, 19.68], [5.783, 6.749, 23.876], [0.536, 1.548, 21.943], [7.535, 2.794, 23.526], [9.908, 5.678, 13.784], [4.074, 8.432, 18.296], [9.283, 9.186, 23.935], [9.958, 7.041, 16.026], [0.593, 7.043, 19.783], [9.286, 0.133, 22.419], [5.992, 8.192, 19.868], [7.533, 6.79, 21.922], [2.44, 4.571, 18.395], [7.539, 3.188, 18.368], [8.056, 10.452, 12.884], [3.952, 1.586, 15.481], [7.68, 5.706, 18.368], [8.546, 7.774, 12.69], [0.925, 0.464, 18.088], [8.658, 6.406, 13.595], [5.782, 5.622, 20.244], [0.862, 5.682, 14.98], [0.959, 8.085, 17.987], [4.183, 10.302, 15.368], [10.49, 1.22, 16.525], [10.497, 8.298, 16.822], [6.247, 5.178, 16.383], [7.767, 7.987, 17.347], [9.967, 9.705, 16.414], [9.391, 8.088, 19.852], [2.752, 9.61, 16.223], [9.225, 4.271, 18.682], [5.592, 5.265, 14.576], [4.311, 10.193, 13.406], [1.755, 5.027, 16.535], [1.491, 4.21, 14.023], [4.122, 5.745, 18.277], [8.132, 6.272, 16.447]]}, "structure_after_r2SCAN": {"cell_angstrom": [10.5, 10.5, 29.0], "elements": "O O Si Si Si Si O Si O O O Si O O O O O O O O Si Si Si Si O O O O O O O Si O O O O O O Si O Si O O O Si Si Si Si O O Si Si Si O O O Si O O O O O O Si Si Si O O O O O O Hf O O O Hf O Hf O O Hf Hf O Hf O O O O Hf O Hf Hf O O O O O O O O O O O O O O O O Hf O O Hf Hf O Hf O O O O Hf Hf Hf O Hf Hf Hf Hf O O O O O O Hf O O O O Hf Hf O O Hf O O O O O O Be O Ta O Ta Ta Be O O O O O Ta Ta O O O O Ta", "tags": "0100001111100111010100100100001000100110110110111110111110110001001100001121112222212221222111221122212121111112122221121212122112112221121121211111111111111111111111111", "positions_angstrom": [[1.488, 1.186, 6.851], [3.782, 1.552, 9.755], [5.208, 3.607, 6.195], [2.001, 6.512, 8.416], [0.108, 1.765, 7.545], [2.524, 10.424, 6.625], [0.009, 3.582, 11.029], [8.068, 0.88, 11.813], [5.944, 4.481, 12.586], [3.725, 2.484, 12.409], [7.289, 2.28, 11.996], [10.142, 4.735, 7.845], [2.964, 9.984, 8.144], [9.671, 9.054, 10.395], [4.574, 9.69, 10.342], [1.348, 1.533, 14.611], [0.076, 7.246, 5.052], [4.652, 6.898, 14.139], [6.92, 10.474, 6.064], [6.111, 8.48, 12.216], [5.449, 0.636, 6.398], [6.545, 5.991, 6.337], [3.304, 5.416, 10.633], [3.738, 6.014, 6.06], [5.057, 3.62, 7.811], [6.5, 3.768, 9.956], [7.717, 6.801, 5.581], [5.443, 2.107, 5.718], [2.614, 6.814, 5.227], [1.752, 9.341, 5.693], [2.407, 6.644, 9.967], [5.653, 4.68, 8.875], [9.348, 0.839, 7.036], [1.266, 7.563, 7.42], [7.711, 7.75, 10.098], [9.539, 5.99, 7.025], [3.376, 6.123, 7.645], [3.411, 8.252, 12.279], [9.558, 4.767, 10.595], [9.103, 8.836, 6.166], [4.659, 9.23, 11.931], [0.076, 1.697, 9.147], [10.342, 3.314, 7.065], [9.621, 1.188, 11.587], [6.887, 3.785, 11.526], [9.23, 7.217, 5.981], [3.066, 2.388, 10.963], [7.479, 8.657, 13.062], [2.796, 3.898, 10.373], [9.107, 4.482, 9.07], [0.212, 2.0, 10.737], [4.172, 0.146, 9.023], [3.27, 6.946, 13.237], [8.226, 4.811, 11.571], [10.075, 6.313, 10.627], [1.981, 6.767, 14.177], [9.148, 7.585, 10.878], [7.96, 9.428, 8.261], [1.666, 1.58, 11.195], [7.469, 0.105, 10.504], [6.523, 4.466, 5.769], [3.907, 4.44, 5.632], [3.986, 0.092, 5.878], [8.123, 9.32, 9.793], [1.427, 7.761, 5.803], [8.323, 10.082, 6.834], [4.727, 5.526, 9.882], [3.394, 5.702, 12.203], [5.176, 6.732, 5.87], [1.083, 5.178, 8.456], [6.45, 5.825, 7.987], [5.37, 0.556, 8.017], [7.925, 1.609, 19.206], [4.376, 4.14, 14.739], [7.897, 4.135, 21.501], [0.802, 5.223, 17.903], [6.003, 9.556, 18.055], [9.571, 5.446, 19.665], [7.898, 7.916, 22.88], [0.902, 6.669, 21.298], [4.397, 4.141, 21.51], [6.148, 5.252, 21.784], [4.395, 7.919, 22.885], [2.606, 0.266, 19.645], [6.148, 0.008, 21.792], [0.897, 4.14, 21.51], [9.647, 1.37, 23.272], [6.126, 2.741, 19.42], [2.646, 1.375, 23.28], [4.397, 2.671, 22.904], [6.147, 1.372, 23.27], [2.698, 9.395, 17.932], [8.085, 7.063, 19.247], [9.629, 0.404, 19.667], [2.647, 9.067, 23.316], [2.647, 3.82, 23.323], [9.703, 2.908, 19.481], [2.645, 8.045, 19.484], [9.644, 3.815, 23.322], [0.9, 9.394, 21.5], [4.39, 1.422, 21.317], [4.368, 0.308, 17.711], [2.646, 6.625, 23.263], [4.453, 3.109, 17.63], [7.896, 1.417, 21.315], [9.563, 4.782, 15.898], [7.601, 5.871, 14.082], [7.653, 8.315, 14.606], [8.942, 1.203, 15.386], [6.089, 4.25, 17.996], [7.762, 0.172, 17.696], [4.385, 6.67, 21.299], [8.174, 9.909, 15.885], [0.899, 7.917, 22.884], [6.149, 9.063, 23.312], [2.647, 0.013, 21.797], [7.897, 9.39, 21.493], [2.707, 5.512, 19.599], [10.639, 2.561, 17.253], [4.395, 9.394, 21.5], [2.851, 2.928, 14.204], [0.897, 2.67, 22.904], [4.309, 1.714, 19.168], [9.648, 6.62, 23.252], [0.809, 1.48, 19.202], [9.647, 5.251, 21.784], [2.647, 5.257, 21.788], [4.414, 6.896, 19.199], [6.102, 0.278, 19.66], [6.15, 3.817, 23.322], [6.068, 9.956, 15.856], [2.441, 2.784, 19.067], [6.145, 6.623, 23.25], [0.899, 1.422, 21.317], [7.897, 2.668, 22.9], [10.003, 5.545, 13.302], [4.433, 8.289, 17.697], [9.646, 9.06, 23.31], [10.098, 7.104, 15.526], [0.933, 6.904, 19.172], [9.649, 0.007, 21.793], [6.296, 8.057, 19.372], [7.895, 6.664, 21.296], [2.761, 4.351, 17.795], [7.908, 3.158, 17.731], [7.924, 10.252, 12.99], [4.03, 1.636, 15.273], [8.196, 5.651, 17.728], [8.627, 7.585, 12.427], [1.249, 0.362, 17.503], [8.604, 5.894, 12.953], [6.147, 5.498, 19.584], [0.739, 5.311, 14.654], [1.275, 7.991, 17.39], [4.387, 10.397, 15.083], [10.733, 1.094, 15.979], [10.838, 8.266, 16.236], [6.481, 5.259, 16.067], [7.889, 7.985, 17.056], [10.215, 9.633, 15.872], [9.758, 7.998, 19.303], [2.962, 9.481, 15.715], [9.608, 4.194, 18.04], [5.662, 5.312, 14.337], [4.609, 10.302, 13.154], [2.011, 4.224, 15.859], [1.487, 4.136, 13.437], [4.362, 5.588, 17.664], [8.35, 6.398, 15.888]]}, "run_times": ["melt and quench of 2 cells with the learned potential PET-MAD, 64 runs (169 atoms): 2,091 to 5,476 s each on 4 vCPUs (AMD EPYC, Intel Xeon).", "r²SCAN relaxation, 128 runs (169 atoms): 141 to 1,250 s each on 16 vCPUs (AMD EPYC, Intel Xeon).", "HSE06 single point, 4 runs (169 atoms): 439 to 1,078 s each on 16 vCPUs (AMD EPYC, Intel Xeon)."]}